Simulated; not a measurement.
{"formula": "Rb4B9Se9", "space_group": "P-1", "property": "effective masses", "method": {"name": "r²SCAN without spin–orbit coupling or phonons, as the bare bands' conductivity masses, averaged over each edge's carriers at 300 K", "program": "The DFT code and BoltzTraP2 26.3.1", "known_error": "In our tests against HSE06 with spin–orbit coupling, r²SCAN's mean masses were 8% off for the electrons of 12 semiconductors and 13% off for the holes of nine, which were mostly too light."}, "notes": ["A carrier's mass is the harmonic mean over directions.", "The distance to the next band is the least at one k-point, among the states within 0.1 eV of the edge.", "A density-of-states mass gives the effective density of states at 300 K, and can lie under the conductivity mass where a band isn't parabolic.", "Coordinates of k are in the reciprocal axes of the conventional cell.", "The remaining notes are on the crystal's structure and ground state.", "The gap in r²SCAN is typically 20 to 30% too narrow, by our tests."], "values": {"electron_mass_mₑ": 1.3, "electron_masses_by_direction_mₑ": {"at 18° from [110]": 0.97, "at 6° from [101]": 1.2, "along [1−1−1]": 2.4}, "electron_density_of_states_mass_mₑ": 1.1, "effective_density_of_conduction_states_at_300_K_per_cm3": 2.8e+19, "conduction_bottom_at": "Γ", "distance_to_the_next_conduction_band_eV": 0.19, "hole_mass_mₑ": 1.8, "hole_masses_by_direction_mₑ": {"at 5° from [10−1]": 0.96, "at 8° from [111]": 2.4, "at 10° from [1−11]": 4.9}, "hole_density_of_states_mass_mₑ": 1.8, "effective_density_of_valence_states_at_300_K_per_cm3": 6.3e+19, "valence_top_at": "zone-boundary point k = (0, 0.5, 0)", "distance_to_the_next_valence_band_eV": 0.05}, "structure": {"cell": {"a": 10.497, "b": 10.639, "c": 11.035, "alpha": 91.17, "beta": 104.54, "gamma": 109.55}, "sites": [["Rb", "2i", 0.1129, 0.3743, 0.1325], ["Rb", "2i", 0.1387, 0.0033, 0.3661], ["Rb", "2i", 0.2521, 0.63, 0.4751], ["Rb", "2i", 0.3277, 0.3845, 0.7474], ["B", "2i", 0.1357, 0.8206, 0.6853], ["B", "2i", 0.165, 0.76, 0.143], ["B", "2i", 0.3373, 0.9673, 0.0167], ["B", "2i", 0.3737, 0.8617, 0.9147], ["B", "2i", 0.3793, 0.0242, 0.8765], ["B", "2i", 0.4231, 0.2574, 0.254], ["B", "2i", 0.4398, 0.8687, 0.0806], ["B", "2i", 0.4519, 0.1347, 0.0202], ["B", "2i", 0.4891, 0.0377, 0.1444], ["Se", "2i", 0.0147, 0.6504, 0.2035], ["Se", "2i", 0.0231, 0.2594, 0.4559], ["Se", "2i", 0.1486, 0.9123, 0.0494], ["Se", "2i", 0.2174, 0.7104, 0.7997], ["Se", "2i", 0.2253, 0.0195, 0.7238], ["Se", "2i", 0.3426, 0.7218, 0.1716], ["Se", "2i", 0.4024, 0.376, 0.3722], ["Se", "2i", 0.4035, 0.29, 0.0742], ["Se", "2i", 0.472, 0.1001, 0.3092]], "relaxed_in": "r²SCAN", "starting_structure": "a measured one from the Crystallography Open Database"}, "ground_state": {"method": "r²SCAN", "program": "dft", "energy_above_hull_meV_per_atom": 0, "magnetic_order": "none"}, "run_times": {"this_property": ["r²SCAN single point with band energies, 5 runs (44 atoms, 12 k-points): from 31 s (bands at 31 k-points) to 4.5 min (bands at 320 k-points) on 16 vCPUs, summing to 14 min.", "BoltzTraP2, band interpolation and Boltzmann transport (44 atoms, 11 bands, 515 irreducible k-points): 5 s on 4 vCPUs (AMD EPYC).", "Together these used 3.7 vCPU-hours."]}}